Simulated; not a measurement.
{"formula": "Gd2NiRu3", "space_group": "R-3m", "property": "band gap", "method": {"name": "HSE06, without phonons or spin–orbit coupling", "program": "dft", "known_error": "In our tests HSE06 closed several narrow gaps, of up to 0.3 eV, and an optical one of 0.75 eV. A zero can also be false where the real crystal has a lower symmetry."}, "notes": ["The remaining notes are on the crystal's structure and ground state.", "r²SCAN can give a metal moments that are too large, or that the real one lacks, and can choose the wrong order."], "structure": {"cell": {"a": 5.229, "c": 13.07}, "sites": [["Gd", "6c", 0, 0, 0.377], ["Ni", "3a", 0, 0, 0], ["Ru", "9d", 0.5, 0, 0.5]], "relaxed_in": "r²SCAN", "starting_structure": "a calculated one, made by putting other elements into a structure from the Materials Project or the Crystallography Open Database and relaxing it with the learned potential PET-OMat"}, "values": {"band_gap_eV": 0.0}, "ground_state": {"method": "r²SCAN", "program": "dft", "energy_above_hull_meV_per_atom": 0, "band_gap_eV": 0.0, "magnetic_order": "ferromagnetic"}, "notes_on_the_results": {"notes": ["Neither spin has a gap at the Fermi level in HSE06."]}, "run_times": {"this_property": ["HSE06 single point with band energies, 2 runs (6 atoms, 5×5×5 k-mesh, bands at 9 k-points, spin-polarised): 60 to 67 s each on 16 vCPUs (Intel Xeon).", "PBEsol+U single point, 2 runs (6 atoms, 3×3×3 k-mesh, spin-polarised): 6 to 7 s each on 4 vCPUs (Intel Xeon).", "PBEsol+U search for the lowest filling of the orbitals (6 atoms, 3×3×3 k-mesh, spin-polarised, light settings): 11 s on 4 vCPUs (Intel Xeon).", "Together these used 35 vCPU-minutes."]}}